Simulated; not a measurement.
{"formula": "BaNiIrO6", "space_group": "P312", "property": "band gap and magnetic moments under pressure", "method": {"name": "r²SCAN+U (U = 2.4 eV on Ni), from cells of slightly less and more volume with the shape and atoms relaxed, at 0 K", "program": "dft", "known_error": "In our tests of r²SCAN on nine mostly stiff crystals without moments, the gap's dE/d ln V was on average 1.0 eV from the measured one and its dE/dP 7 meV per GPa, though a soft crystal's error per GPa can be many times that, and those tests say nothing of a magnet's slopes."}, "notes": ["The slopes leave out spin–orbit coupling, which can change them.", "The remaining notes are on the crystal's structure and ground state.", "The magnetic orders were compared without spin–orbit coupling, which is strong on Ir, and can change which is lowest.", "r²SCAN+U can choose the wrong magnetic order, or give one to a crystal that really has none."], "caution": "Some of these results are doubtful; see the notes after them.", "values": {"gap_slope_with_pressure_meV_per_GPa": -6.7, "gap_slope_with_log_volume_eV": 0.69, "least_direct_gap_slope_with_log_volume_eV": 0.6, "log_moment_slope_with_log_volume": 0.21, "hydrostatic_bulk_modulus_GPa": 103}, "structure": {"cell": {"a": 5.035, "c": 5.815}, "sites": [["Ba", "1a", 0, 0, 0], ["Ni", "1d", "1/3", "2/3", 0.5], ["Ir", "1f", "2/3", "1/3", 0.5], ["O", "6l", 0.3713, -0.0082, 0.6799]], "relaxed_in": "r²SCAN+U (U = 2.4 eV on Ni)", "starting_structure": "a calculated one from the Alexandria database"}, "ground_state": {"method": "r²SCAN+U", "program": "dft", "energy_above_hull_meV_per_atom": 64, "band_gap_eV": 0.54, "band_gap_with_spin_orbit_eV": 0.45, "magnetic_order": "antiferromagnetic"}, "notes_on_the_results": {"notes": ["With 2% less and more volume (steps of 0.02 in ln V), and the shape and atoms relaxed, in the same magnetic order, the pressure changes by +2.15 and −1.96 GPa, which is a bulk modulus of 103 GPa. Each 1% of volume changes a by 0.24% and c by 0.52%.", "The r²SCAN+U gap changes by −16 meV when squeezed and by +12 meV when stretched, so dE/d ln V is 0.69 eV and dE/dP is −6.7 meV per GPa.", "The least direct gap changes by −14 meV when squeezed and by +10 meV when stretched, so its dE/d ln V is 0.60 eV and its dE/dP is −5.8 meV per GPa.", "The integral of the spin density's size, which is 0.34 μB per atom, changes by −0.41% when squeezed and by +0.42% when stretched, so d ln m/d ln V is 0.21.", "A slope of under 1 eV in the volume is within the method's error, so even its sign is unsure.", "The remaining notes are on the crystal's structure and ground state.", "In its magnetic order, a distortion shifts atoms by up to 0.01 Å, which is averaged out in the structure that is given.", "The crystal has moments on Ir, which has no U, and in our tests on such compounds the gap in r²SCAN+U was typically a third of HSE06's."]}, "run_times": {"this_property": ["r²SCAN+U relaxation in a fixed cell, 7 runs (36 atoms, 72 k-points, spin-polarised): from 67 s (2 steps) to 2.6 min (6 steps) on 16 vCPUs (AMD EPYC), summing to 12 min.", "r²SCAN+U single point with band energies, 3 runs (36 atoms, 72 k-points, bands at 52 k-points, spin-polarised): 1.7 to 1.9 min each on 16 vCPUs (AMD EPYC), summing to 5.3 min.", "Together these used 4.7 vCPU-hours."]}}